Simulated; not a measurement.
{"formula": "Li4MnNb2WO12", "space_group": "P1", "property": "Bader charges", "method": {"name": "r²SCAN+U (U = 1.7 eV on Mn and 3 eV on W), with Bader's analysis of the density", "program": "our DFT code", "known_error": "In our tests on over 100 crystals, our DFT code's and VASP's mean charges of an element differed by 0.01 e in the median, and by about 0.3 e at most, in perchlorates, where our DFT code's match a calculation with all the electrons."}, "notes": ["Sites are numbered by element in the order of the structure's list, and are given only where an element's atoms differ by 0.05 e or more.", "A Bader charge is not an oxidation state: in a salt it's usually smaller, and in an alloy it also counts how the atoms share the space.", "Our own script averages the atoms' charges, and gives any maximum of the density on a bond between two like atoms of a non-metal or metalloid to those atoms.", "The values leave out spin–orbit coupling.", "The remaining notes are on the crystal's structure and ground state.", "In our tests on oxides, the gap in r²SCAN with a U missed measured ones by 0.5 eV on average, and was about as often too wide as too narrow.", "r²SCAN+U can choose the wrong magnetic order, or give one to a crystal that really has none."], "caution": "The crystal's structure or ground state is in some doubt; see the notes after the results.", "structure": {"cell": {"a": 5.058, "b": 5.403, "c": 7.388, "alpha": 95.08, "beta": 90.04, "gamma": 90.44}, "sites": [["Li", "1a", 0, 0, 0], ["Li", "1a", 0.0057, 0.9917, 0.4639], ["Li", "1a", 0.4979, 0.5412, -0.0106], ["Li", "1a", 0.5077, 0.6668, 0.3862], ["Mn", "1a", 0.0022, 0.598, 0.1856], ["Nb", "1a", -0.0005, 0.5566, 0.6846], ["Nb", "1a", 0.5112, 0.1131, 0.2063], ["W", "1a", 0.5069, 0.0752, 0.7044], ["O", "1a", 0.1166, 0.6081, 0.9345], ["O", "1a", 0.1998, 0.8983, 0.2422], ["O", "1a", 0.1881, 0.2691, 0.6188], ["O", "1a", 0.31, 0.416, 0.2355], ["O", "1a", 0.3173, 0.7936, 0.6205], ["O", "1a", 0.37, 0.099, 0.9322], ["O", "1a", 0.6306, 0.0969, 0.4495], ["O", "1a", 0.6705, 0.4084, 0.7497], ["O", "1a", 0.7064, 0.7954, 0.1307], ["O", "1a", 0.8098, 0.2999, 0.123], ["O", "1a", 0.8118, 0.919, 0.7509], ["O", "1a", 0.8891, 0.6153, 0.4342]], "relaxed_in": "r²SCAN+U (U = 1.7 eV on Mn and 3 eV on W)", "starting_structure": "a calculated one from the Materials Project"}, "values": {"mean_charges_e": {"Li": 0.9, "Mn": 2.05, "Nb": 2.88, "W": 3.24, "O": -1.22}, "charges_of_unlike_sites_e": {"O1": -1.2, "O2": -1.25, "O3": -1.21, "O4": -1.21, "O5": -1.22, "O6": -1.2, "O7": -1.26, "O8": -1.22, "O9": -1.27, "O10": -1.2, "O11": -1.19, "O12": -1.23}, "mean_basin_volumes_Å3": {"Li": 3.0, "Mn": 6.7, "Nb": 9.0, "W": 8.5, "O": 13.0}}, "ground_state": {"method": "r²SCAN+U", "program": "our DFT code", "energy_above_hull_meV_per_atom": 43, "magnetic_order": "antiferromagnetic"}, "notes_on_the_results": {"notes": ["The remaining notes are on the crystal's structure and ground state.", "The crystal's relaxation moved far from the starting structure."]}, "run_times": {"this_property": ["Our DFT code, r²SCAN+U single point with Bader charges (40 atoms, 96 k-points, spin-polarised): 85 s on 16 vCPUs (AMD EPYC)."]}}